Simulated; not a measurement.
{"formula": "C20H13Cl2N3", "space_group": "P-1", "property": "orbital make-up of the electronic states", "method": {"name": "r²SCAN+rVV10, with Löwdin's projections of the states", "program": "our DFT code", "known_error": "In our tests on 61 crystals, our DFT code and VASP agreed within 0.05 eV on a centre and 1 point on a share nine times in ten, but another choice of orbitals often changes a share by 10 to 60% of itself, and typically moves a centre by 0.1 eV, or by 0.3 for an early metal's d and 0.7 for a metal's p."}, "notes": ["Our DFT code projects the states on free atoms' orbitals, made orthogonal by Löwdin's method, and our own script averages over energy, so counts and shares are approximate.", "A shell's centre is the mean energy of the middle 80% of its filled states, over all its element's atoms, and its marks are the means around their 10% and 90% points. Its count includes its share of the bonds, so a formally empty shell has one too.", "Energies are from the valence-band top, and states are counted down to −12 eV. A shell may have gaps between its marks, so its centre is a mean and needn't be a level. Weight in a distant band can pull a mark far out, and the centre too.", "The shares of the highest filled and the lowest empty state are means over any states that are degenerate with them. Those within 0.3 eV can differ, since a flatter band nearby can outweigh that state.", "The rest of the states lies in shells that aren't named, such as most elements' outer s, or in no orbital, as between the atoms.", "The remaining notes are on the crystal's structure and ground state.", "In a crystal of molecules, the gap in r²SCAN+rVV10 was typically 35 to 45% narrower than by G₀W₀ in our tests."], "caution": "Some of these results are doubtful; see the notes after them.", "structure": {"cell": {"a": 5.716, "b": 11.703, "c": 12.437, "alpha": 107.68, "beta": 91.06, "gamma": 91.51}, "sites": [["C", "2i", 0.0053, 0.283, 0.0358], ["C", "2i", 0.022, 0.1663, 0.7124], ["C", "2i", 0.0598, 0.1422, 0.1381], ["C", "2i", 0.0803, 0.2148, 0.5086], ["C", "2i", 0.1155, 0.8497, 0.4747], ["C", "2i", 0.1436, 0.2393, 0.106], ["C", "2i", 0.1472, 0.8741, 0.3732], ["C", "2i", 0.1613, 0.9101, 0.8959], ["C", "2i", 0.2198, 0.2325, 0.6981], ["C", "2i", 0.2154, 0.7698, 0.0022], ["C", "2i", 0.2469, 0.2558, 0.5951], ["C", "2i", 0.2682, 0.5295, 0.3113], ["C", "2i", 0.2975, 0.8652, 0.9663], ["C", "2i", 0.2801, 0.4464, 0.3705], ["C", "2i", 0.3431, 0.6142, 0.7075], ["C", "2i", 0.352, 0.5307, 0.7665], ["C", "2i", 0.3532, 0.7298, 0.083], ["C", "2i", 0.4005, 0.2684, 0.7876], ["C", "2i", 0.4545, 0.5409, 0.2445], ["C", "2i", 0.4745, 0.3753, 0.3617], ["H", "2i", 0.0029, 0.1454, 0.7908], ["H", "2i", 0.0703, 0.3574, 0.0086], ["H", "2i", 0.1044, 0.2294, 0.4276], ["H", "2i", 0.1206, 0.5873, 0.3183], ["H", "2i", 0.1379, 0.4381, 0.4245], ["H", "2i", 0.1949, 0.672, 0.717], ["H", "2i", 0.224, 0.9851, 0.8691], ["H", "2i", 0.2113, 0.5205, 0.8204], ["H", "2i", 0.3002, 0.9255, 0.3623], ["H", "2i", 0.3163, 0.2782, 0.1339], ["H", "2i", 0.4021, 0.3036, 0.5809], ["H", "2i", 0.4693, 0.9048, 0.9954], ["H", "2i", 0.5158, 0.69, 0.5928], ["N", "2i", 0.2947, 0.6309, 0.1096], ["N", "2i", 0.46, 0.2063, 0.8565], ["N", "2i", 0.4539, 0.6329, 0.1918], ["Cl", "2i", 0.2406, 0.0824, 0.2197], ["Cl", "2i", 0.3193, 0.9028, 0.585]], "relaxed_in": "r²SCAN+rVV10", "starting_structure": "a measured one from the Crystallography Open Database"}, "values": {"filled_shells": {"C 2p": {"electrons_per_atom": 2.8, "centre_eV": -5.05, "lower_mark_eV": -9.9, "upper_mark_eV": -1.3}, "H 1s": {"electrons_per_atom": 0.7, "centre_eV": -6.05, "lower_mark_eV": -10.2, "upper_mark_eV": -3.5}, "N 2p": {"electrons_per_atom": 3.4, "centre_eV": -4.55, "lower_mark_eV": -10.4, "upper_mark_eV": -1.1}, "Cl 3p": {"electrons_per_atom": 5.1, "centre_eV": -3.39, "lower_mark_eV": -6.8, "upper_mark_eV": -1.6}}, "shares_within_0.3_eV_of_the_valence_band_top_percent": {"C 2p": 65, "N 2p": 23, "Cl 3p": 11, "the rest": 1}, "shares_within_0.3_eV_of_the_conduction_band_bottom_percent": {"C 2p": 73, "N 2p": 19, "Cl 3p": 2, "the rest": 5}, "shares_of_the_highest_filled_state_percent": {"C 2p": 62, "N 2p": 23, "Cl 3p": 13, "the rest": 1}, "shares_of_the_lowest_empty_state_percent": {"C 2p": 72, "N 2p": 20, "Cl 3p": 1, "the rest": 6}}, "ground_state": {"method": "r²SCAN+rVV10", "program": "our DFT code", "energy_above_hull_meV_per_atom": 290, "magnetic_order": "none"}, "notes_on_the_results": {"notes": ["What a shell has below the lowest energy that is counted, as in the 2s bands of N, O and F, is left out, so its count can be short. That limit may run through a band here, so the marks and centres of H 1s and N 2p may depend on it.", "The remaining notes are on the crystal's structure and ground state.", "Its volume ends 7% smaller than in the measured structure from which it began. The calculation leaves out thermal and zero-point expansion."]}, "run_times": {"this_property": ["Our DFT code, r²SCAN+rVV10 single point with density of states (76 atoms, 45 k-points, 250-point k-mesh for the density of states): 7.6 min on 16 vCPUs (Intel Xeon)."]}}